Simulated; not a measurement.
{"step": "Al(CH3CH(CH2)CH3)2(Cp)* → Al(CH3CH(CH2)CH3)(Cp)* + CH3CH(CH2)CH3*", "abbreviations": {"CH3CH(CH2)CH3": "isobutyl, C4H9", "Cp": "cyclopentadienyl, C5H5"}, "face": "D0₂₃-ZrAl₃(110)", "about": "Part of a network of reactions for the thermal atomic layer deposition of ZrAl3 on itself. The slab was cut from the crystal at rev-vdW-DF2's lattice (a = 4.007, c = 17.296 Å), and is 8.6 Å thick, with its lowest 57% of atoms held and Al outermost. In rev-vdW-DF2 it had the lowest surface energy of 26 endings of 5 low-index faces that aren't polar, each in its smallest cell, at chemical potentials midway between those of the film's equilibria with its two neighbouring solids. In rev-vdW-DF2's tests of this slab with Cl, CO and an adatom, a finer k-mesh than the energies' moved an energy of adsorption by up to 0.03 eV (1.9%), a wider cell (where the site was the same) by 0.01 eV (0.7%), and more held layers by 0.05 eV (3.6%), where the percentages are of those energies' mean size. The film is taken to be this form of the crystal, though it may grow in another, or be amorphous.", "method": "Plane-wave PAW DFT in our DFT code. rev-vdW-DF2 made the structures and vibrations, from starts that learned potentials proposed, and r²SCAN+rVV10, optB88-vdW and RPBE are single points on those structures. optB88-vdW is close kin to rev-vdW-DF2, so their agreement shows little, and RPBE has no dispersion, so it binds large fragments too weakly. A star marks what is adsorbed. Each fragment is alone in its cell on a clean face, where a film that grows is crowded and rough. Energies are electronic, with no zero-point energy unless they say so. The slab is Al110Zr30, with its lowest 80 atoms held, in a cell of 2.45 nm² by 27.5 Å, with a dipole correction. Its k-mesh is 2×2 shifted for structures and 2×2 shifted for energies, which are extrapolated from a Gaussian smearing of 0.2 eV. Each energy had a search for lower electronic states. rev-vdW-DF2's also tested for a magnet, and the other methods have spin only where it found one. Wavenumbers are with the slab held still, so by the reduced mass the stretch of a bond to one of its atoms is too low, by up to about half where that atom is much the lighter. Reactants and products are each at their lowest found, and apart, from runs that aren't among those timed here. Free molecules and solids were relaxed in rev-vdW-DF2 too, in cells and meshes of their own, and each method has one cutoff for them and the slab. Atoms count as bonded within 1.22 times the sum of their covalent radii plus 0.1 Å, and hollows of different stacking aren't told apart.", "search": "The learned potential PET-MAD began 18 scans and 40 guesses with the bonds half made, and refined the lowest, which it also tried at 24 other places. Another learned potential climbed from 32 copies of the lowest tops. DFT tried 2 of the lowest paths, and a lower one may exist. Moves between sites and conformers are taken to be faster than the step. One calculator jumped between all these structures, which is the likely cause of any warning on its trajectory's energy.", "known_errors": ["Against 15 barriers of small molecules on Ru, Rh, Ir and NiAl, derived from measurements (three are those of functionals that match molecular beams, one of them RPBE), the mean absolute error was 0.41 eV (46% of the mean size) in rev-vdW-DF2, 0.50 (55%) in r²SCAN+rVV10, 0.35 (39%) in optB88-vdW and 0.16 (18%) in RPBE. On average rev-vdW-DF2 put the 7 from the gas 0.56 eV (77%) too low, the 5 splittings on the surface 0.29 eV (31%) too low and the 3 recombinations 0.28 eV (22%) too high. In rev-vdW-DF2, 29 differences between them of over 0.2 eV (0.87 on average) were 58% off, and 86% had the right sign. So rev-vdW-DF2 missed our pass mark (0.2 eV and 25%, with differences under 50% off and 85% right in sign). RPBE met it. Trends between faces are barely tested. No measured case had a halogen, a precursor or a large ligand, or was on Mo or a silicide.", "In all 26 whole reactions that were checked against tabulated enthalpies (of metal halides, carbonyls and RuO₄), all four methods put the way from the gaseous precursor to the film too far uphill, by a mean 1.6 to 1.9 eV a molecule (47% to 57% of the mean size). Their spread doesn't show this error, and how it's shared among the steps is unknown.", "A random 162 steps were searched again on PET-MAD alone, about three times as hard and from another seed. In rev-vdW-DF2 its top was over 0.1 eV lower (about 14% of a typical barrier) in 24, and that much higher in 11. Only 10 of the lower ones were converged saddles that lead to the products, and those were at most 0.5 eV lower.", "As a test of the program alone, VASP made r²SCAN+rVV10 single points on the same structures for 1099 steps of smaller fragments without spin. Its barriers differed from our DFT code's by a mean 0.004 eV (0.6% of their mean size), and by at most 0.03."], "outcome": "The top is a saddle that was converged on DFT's forces, with a negative curvature along its mode. DFT relaxations from its two sides gave the structures before and after it. Those could stop at 0.05 eV/Å, so either may be a shelf and no true minimum.", "top_above_the_reactants_eV": {"rev-vdW-DF2": 0.11, "r²SCAN+rVV10": 0.04, "optB88-vdW": 0.15, "RPBE": -0.04, "range": "0.19 eV, of values near zero (0.11 eV without RPBE)"}, "top_above_the_free_molecule_eV": {"rev-vdW-DF2": -1.26, "r²SCAN+rVV10": -1.3, "optB88-vdW": -1.27, "RPBE": 0.53, "range": "1.83 eV, 168% of their mean size (0.04 eV without RPBE)", "signs": "differ, but only by RPBE's"}, "reaction_energy_eV": {"rev-vdW-DF2": -0.47, "r²SCAN+rVV10": -0.5, "optB88-vdW": -0.43, "RPBE": -0.82, "range": "0.39 eV, 70% of their mean size (0.07 eV without RPBE)", "signs": "agree"}, "rates": {"about": "By transition-state theory, at kT/h over the highest in free energy of the top and the two sides, with no tunnelling, diffusion or count of equivalent paths. Where two fragments meet, a constant is per site, and is to be multiplied by both coverages. The adsorbate's atoms vibrate harmonically on a rigid slab, with imaginary modes and those under 50 cm⁻¹ raised to that, which understates the entropy of what is loosely bound.", "°C": [200, 300, 400], "forward": {"rev-vdW-DF2_zero_point_change_to_the_top_eV": 0.0, "rev-vdW-DF2_prefactor_over_the_top_at_300_°C_per_s": "2.4e+12", "log10_rate_constant_per_s": {"rev-vdW-DF2": [11.2, 11.4, 11.6], "r²SCAN+rVV10": [11.9, 12.0, 12.1], "optB88-vdW": [10.8, 11.1, 11.3], "RPBE": [12.7, 12.7, 12.6], "range": [1.9, 1.6, 1.3], "range_without_RPBE": [1.1, 0.9, 0.8]}}, "backward": {"rev-vdW-DF2_zero_point_change_to_the_top_eV": 0.02, "rev-vdW-DF2_prefactor_over_the_top_at_300_°C_per_s": "1.0e+12", "log10_rate_constant_per_s": {"rev-vdW-DF2": [5.6, 6.8, 7.6], "r²SCAN+rVV10": [6.0, 7.1, 7.8], "optB88-vdW": [5.7, 6.8, 7.6], "RPBE": [3.4, 4.9, 6.0], "range": [2.6, 2.2, 1.8], "range_without_RPBE": [0.4, 0.3, 0.2]}}, "from_the_gas": {"about": "Of an ideal gas that is trapped at every collision, and then either leaves or takes this step, on 15 sites a nm².", "collisions_per_site_and_s_at_10_Pa": [5600.0, 5100.0, 4700.0], "log10_chance_per_collision": {"rev-vdW-DF2": [0.0, 0.0, 0.0], "r²SCAN+rVV10": [0.0, 0.0, 0.0], "optB88-vdW": [0.0, 0.0, 0.0], "RPBE": [-12.7, -11.6, -10.7], "range": [12.7, 11.6, 10.7], "range_without_RPBE": [0.0, 0.0, 0.0]}}}, "in_rev-vdW-DF2": {"apart": {"Al(CH3CH(CH2)CH3)2(Cp)*": "Al to 2 Al and 1 Zr; C to 1 Al (×2)", "Al(CH3CH(CH2)CH3)(Cp)*": "Al to 2 Al and 1 Zr; C to 1 Al", "CH3CH(CH2)CH3*": "C to 1 Al"}, "along_the_path": {"before": {"eV_against_the_top_on_the_structures_mesh": -0.08, "parting_Al1–C15_Å": 2.09, "bonded": "Al to 2 Al and 1 Zr; C to 1 Al"}, "top": {"eV_against_the_top_on_the_structures_mesh": 0.0, "parting_Al1–C15_Å": 2.37, "bonded": "Al to 3 Al and 1 Zr; C to 1 Al (×2)"}, "after": {"eV_against_the_top_on_the_structures_mesh": -0.33, "parting_Al1–C15_Å": 3.95, "bonded": "Al to 3 Al and 1 Zr; C to 1 Al (×2)"}}, "at_the_top": {"bonds_to_the_slab_Å": {"Al1–Al(s)": [2.8, 2.9, 3.15], "Al1–Zr(s)": [2.92], "C15–Al(s)": [2.17], "C36–Al(s)": [2.44]}, "own_bonds_Å": {"Al1–C2": 2.04, "C2–C5": 1.55, "C5–C7": 1.53, "C5–C11": 1.53, "Al1–C15": 2.37, "C15–C18": 1.54, "C18–C20": 1.53, "C18–C24": 1.53, "Al1–C30": 2.25, "C28–C30": 1.43, "C30–C32": 1.45, "C32–C34": 1.4, "C28–C36": 1.41, "C34–C36": 1.44}, "bader_charge_e": -1.0, "bader_charges_e": {"Al1": 1.32, "C2": -0.67, "C5": 0.08, "C7": 0.03, "C11": 0.02, "C15": -0.79, "C18": 0.09, "C20": 0.02, "C24": 0.01, "C28": -0.11, "C30": -0.38, "C32": -0.13, "C34": -0.13, "C36": -0.26}, "work_function_eV": {"clean": 4.21, "with_it": 3.88}, "d_band_centre_of_the_bonded_atoms_when_clean_eV": 1.24, "largest_move_of_a_slab_atom_Å": 0.31, "wavenumbers_cm-1": "41i 32 46 55 55 59 73 82 96 102 103 131 138 145 156 192 203 218 225 246 250 265 284 290 337 350 367 384 418 487 499 558 573 580 601 722 740 763 802 813 818 821 853 866 896 901 923 930 942 944 965 979 1002 1026 1044 1048 1052 1054 1104 1132 1146 1154 1161 1182 1207 1236 1282 1289 1304 1317 1327 1345 1347 1357 1359 1364 1368 1378 1405 1424 1431 1434 1435 1438 1446 1448 1449 1455 2805 2833 2861 2873 2874 2912 2921 2924 2938 2967 2978 2985 2988 2990 2995 2998 3003 3029 3069 3103 3117 3123 3142", "structure_Å": "Al1 0.00 0.00 1.46; C2 -0.74 1.66 2.37; H3 -1.72 1.81 1.89; H4 -0.11 2.50 1.99; C5 -0.92 1.90 3.90; H6 -0.28 1.21 4.48; C7 -2.37 1.66 4.33; H8 -2.70 0.63 4.13; H9 -2.49 1.84 5.41; H10 -3.05 2.34 3.79; C11 -0.51 3.33 4.27; H12 -0.62 3.51 5.35; H13 0.54 3.53 4.00; H14 -1.13 4.06 3.74; C15 2.27 0.19 2.11; H16 1.76 -0.71 2.53; H17 3.23 -0.30 1.85; C18 2.52 1.16 3.27; H19 1.55 1.48 3.67; C20 3.27 0.45 4.41; H21 2.73 -0.44 4.75; H22 4.27 0.13 4.07; H23 3.41 1.12 5.27; C24 3.27 2.42 2.84; H25 3.45 3.09 3.70; H26 4.25 2.17 2.40; H27 2.71 2.98 2.08; C28 0.15 -2.67 2.78; H29 1.21 -2.85 2.95; C30 -0.55 -1.46 3.08; H31 -0.21 -0.73 3.83; C32 -1.95 -1.71 2.80; H33 -2.77 -1.03 3.00; C34 -2.07 -3.01 2.30; H35 -2.99 -3.51 2.02; C36 -0.76 -3.60 2.26; H37 -0.55 -4.65 2.04; Zr(s) -0.12 -0.52 -1.41; Al(s) -2.40 -1.48 0.06; Al(s) -0.15 2.21 -0.42; Al(s) 2.29 0.66 -0.01; Al(s) 0.12 -3.02 0.06"}}, "notes": ["Whatever has over nine atoms other than H is in a wider cell than the rest. Each energy is taken against its own cell's clean slab.", "In RPBE the reactant lies above the free molecule at this structure, so that method's rates here mean little.", "No barrier was sought between the gas and its adsorbed state.", "In RPBE the top lies below the reactants or the products, so the barrier is only the rise to the higher of those."], "run_times": ["a search for a fragment's poses with the learned potential PET-MAD (177 atoms): 2,653 s on 16 vCPUs (AMD EPYC).", "a search for a step's saddles with the learned potential PET-MAD (177 atoms): 4,005 s on 16 vCPUs (Intel Xeon).", "rev-vdW-DF2 search for a saddle and its ends in our DFT code, with the learned potential PET-MAD choosing the steps, 2 runs (177 atoms): 1,215 to 3,111 s each on 16 vCPUs (AMD EPYC, Intel Xeon).", "rev-vdW-DF2 relaxation of a slab in our DFT code (140 atoms): 65 s on 16 vCPUs (AMD EPYC).", "rev-vdW-DF2 single point on a slab in our DFT code, with a search for lower electronic states, 3 runs (140 to 177 atoms): 54 to 731 s each on 16 vCPUs (AMD EPYC, Intel Xeon).", "r²SCAN+rVV10 single point on a slab in our DFT code, with a search for lower electronic states, 2 runs (140 to 177 atoms): 172 to 318 s each on 16 vCPUs (AMD EPYC, Intel Xeon).", "optB88-vdW single point on a slab in our DFT code, with a search for lower electronic states, 2 runs (140 to 177 atoms): 77 to 87 s each on 16 vCPUs (AMD EPYC, Intel Xeon).", "RPBE single point on a slab in our DFT code, with a search for lower electronic states, 2 runs (140 to 177 atoms): 33 to 99 s each on 16 vCPUs (AMD EPYC, Intel Xeon).", "searches for saddles and their ends with a learned potential, and not DFT (177 atoms): 33 s on one shared H100.", "rev-vdW-DF2 force constants of an adsorbate by finite differences in our DFT code, 7 runs (177 atoms): 924 to 3,230 s each on 16 vCPUs (AMD EPYC, Intel Xeon)."]}